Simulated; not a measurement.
{"material": "amorphous Ti₆₀Ta₄₀ oxide", "family": "optical oxide films and glasses", "design": {"base": "Ta", "second": "Ti", "second_percent": 60, "third": null, "third_percent": 0, "fourth": null, "fourth_percent": 0}, "nominal_atomic_percent": {"O": 68.75, "Ta": 12.5, "Ti": 18.75}, "method": "One cell of this glass, which learned potentials quenched from the melt and DFT then relaxed. One cell's values scatter about the glass's. Springs kept the hot anions from pairing. So fast a quench leaves more disorder than a real glass has, and the composition may really crystallise or unmix. VASP then calculated the cells in r²SCAN+rVV10 at one k-point, without spin. A learned potential proposes how the ions follow a strain or a field, and directions in which it slides are pinned. That can leave one cell's modulus a fifth too high. The moduli are Voigt's averages, an upper bound. Neighbours are counted within 1.32 times the cation's usual distance to its three nearest anions, and their means are over the cations. The mean bond length averages each kind of bond's median. The formation energy is from the elements' crystals and molecules, with no correction. The electrons' responses are plain r²SCAN's. The spectrum is of independent electrons on a finer mesh, with the empty bands raised by HSE06's shift. Tauc's line is fitted where α is 30,000 to 200,000 per cm, and no gap is given where it ends well below the cells' lowest transitions. The index is at 633 nm, from ε∞ in a finite field, with that spectrum's dispersion.", "check_against_measurements": {"summary": "Against measurements on dense films and bulk glasses of oxides and oxynitrides, this method's mean error, and its root-mean-square error in a change, were: density 1% low and 5% (45 cases); Young's modulus 18% low and 21% (29 cases); index 1% high and 3% (34 cases); dielectric constant κ 3% low and 37% (76 cases); Tauc gap 13% low and 23% (31 cases, and 1 with no value). Over amorphous materials of all sorts, they were 1% high and 2% for 50 bond lengths, and 1% high and 13% for 53 coordination numbers. No formation energy or thermal conductivity was compared.", "properties": {"density": {"bar": "met", "least_change_taken_as_resolved": "12%"}, "Young's modulus": {"bar": "missed, with an error in a change of 21% (23% among films), against a bar of 11% and 64% for predicting no change", "least_change_taken_as_resolved": "26%"}, "refractive index": {"bar": "missed, with an error in a change of 4.1% among films, against a bar of 3.5% and 19% for predicting no change", "least_change_taken_as_resolved": "7%"}, "dielectric constant κ": {"bar": "missed, with an error in a change of 37% (45% among films), against a bar of 15% and 90% for predicting no change", "least_change_taken_as_resolved": "57%"}, "Tauc gap": {"bar": "missed, with an error in a change of 23%, against a bar of 9% and 39% for predicting no change", "least_change_taken_as_resolved": "26%"}, "mean bond length": {"bar": "missed, with an error in a change of 2.7% among films, against a bar of 2% and 22% for predicting no change", "least_change_taken_as_resolved": "4%"}, "mean coordination number": {"bar": "missed, with an error in a change of 13% (15% among films), against a bar of 10% and 69% for predicting no change", "least_change_taken_as_resolved": "17%"}}}, "atoms_in_the_cell": {"O": 68, "Ta": 12, "Ti": 19}, "density_g_per_cm3": 5.688, "youngs_modulus_gpa": 98.629, "mean_coordination": 5.613, "mean_bond_length_angstrom": 1.948, "formation_energy_ev_per_atom": -3.176, "static_dielectric_constant": 25.784, "refractive_index": 2.294, "tauc_gap_ev": 4.132, "bulk_modulus_gpa": 69.905, "shear_modulus_gpa": 38.988, "electronic_dielectric_constant": 4.986, "hse06_gap_between_levels_at_gamma_ev": 4.076, "failures": [], "structure_from_the_learned_potential": {"cubic_cell_side_angstrom": 10.738, "positions_angstrom": {"O": [[7.349, 1.393, 3.157], [1.536, 3.643, 8.068], [9.58, 7.041, 1.854], [5.329, 3.321, 4.79], [3.045, 7.666, 10.348], [2.755, 3.945, 4.222], [6.695, 4.03, 6.905], [0.028, 3.852, 0.673], [7.922, 9.996, 2.423], [4.219, 7.136, 1.522], [3.67, 1.605, 5.683], [0.917, 2.326, 5.63], [10.158, 0.388, 7.426], [4.317, 1.268, 8.118], [3.527, 2.239, 2.7], [1.875, 6.154, 2.47], [7.985, 2.775, 0.612], [4.011, 3.784, 7.597], [4.888, 9.609, 7.507], [0.35, 6.899, 4.747], [7.809, 10.341, 8.433], [6.592, 1.312, 6.682], [5.055, 10.597, 3.926], [2.231, 9.502, 8.895], [6.914, 6.484, 1.456], [6.609, 7.732, 3.787], [3.999, 6.627, 7.59], [8.09, 8.556, 0.234], [1.215, 6.78, 8.206], [1.82, 5.542, 6.142], [0.799, 6.438, 0.052], [5.509, 1.263, 1.24], [9.891, 5.014, 6.978], [5.385, 10.111, 10.035], [10.678, 10.012, 2.907], [2.516, 9.7, 6.16], [8.265, 3.38, 4.46], [9.251, 0.622, 4.921], [7.596, 9.678, 5.858], [1.363, 1.038, 1.56], [5.696, 7.531, 9.876], [8.95, 8.047, 3.831], [6.178, 3.657, 2.198], [9.471, 7.738, 6.635], [4.188, 2.547, 10.383], [9.693, 0.339, 0.11], [8.68, 5.769, 10.048], [4.574, 5.84, 3.725], [3.381, 10.368, 1.028], [5.775, 8.968, 1.797], [6.598, 7.162, 6.64], [1.878, 1.218, 7.949], [2.15, 0.342, 3.872], [1.061, 9.004, 0.733], [10.262, 8.714, 9.247], [1.905, 2.085, 10.367], [9.05, 2.518, 6.846], [2.841, 5.108, 9.804], [3.714, 4.609, 1.461], [2.981, 8.8, 3.161], [4.382, 8.168, 5.103], [6.079, 4.626, 10.208], [10.325, 2.341, 9.279], [8.935, 4.81, 2.269], [9.758, 1.977, 2.284], [8.395, 5.861, 4.959], [0.1, 4.656, 3.835], [6.563, 1.85, 9.284]], "Ta": [[4.456, 4.022, 3.068], [8.454, 0.526, 6.614], [8.34, 4.202, 6.106], [0.036, 1.949, 0.357], [6.143, 2.809, 0.041], [9.977, 5.56, 0.601], [7.802, 8.084, 2.144], [5.21, 2.66, 6.496], [0.25, 2.199, 7.471], [7.978, 7.895, 5.522], [2.649, 5.376, 7.976], [8.071, 3.086, 2.538]], "Ti": [[2.368, 2.071, 4.544], [3.431, 9.915, 4.539], [6.119, 0.107, 2.514], [1.644, 9.948, 2.134], [2.759, 6.088, 0.82], [1.629, 5.474, 4.165], [1.235, 8.238, 9.825], [4.797, 7.584, 3.26], [5.948, 0.174, 8.619], [3.035, 10.451, 7.657], [4.966, 7.9, 6.796], [4.593, 8.57, 0.197], [0.168, 6.506, 6.667], [6.85, 6.248, 10.434], [9.305, 0.347, 3.139], [2.989, 2.548, 8.874], [9.716, 6.16, 3.635], [8.968, 9.723, 9.874], [3.269, 1.43, 1.01]]}}, "structure_relaxed_by_dft": {"cubic_cell_side_angstrom": 10.677, "positions_angstrom": {"O": [[7.322, 1.351, 3.105], [1.349, 3.753, 7.991], [9.512, 7.014, 1.77], [5.246, 3.255, 4.749], [3.032, 7.39, 10.094], [2.734, 3.89, 4.177], [6.617, 4.036, 6.904], [0.046, 3.782, 0.652], [7.871, 9.904, 2.319], [3.978, 7.175, 1.503], [3.681, 1.416, 5.66], [0.959, 2.241, 5.59], [10.141, 0.378, 7.314], [4.374, 1.395, 8.1], [3.502, 2.215, 2.651], [1.627, 5.894, 2.325], [8.009, 2.82, 0.637], [3.862, 3.801, 7.417], [4.889, 9.657, 7.46], [0.388, 6.913, 4.621], [7.795, 10.28, 8.356], [6.591, 1.348, 6.681], [5.05, 10.468, 3.891], [2.403, 9.574, 9.051], [6.809, 6.396, 1.408], [6.541, 7.713, 3.758], [4.011, 6.589, 7.556], [7.988, 8.428, 0.14], [1.22, 6.886, 8.067], [1.813, 5.532, 6.074], [0.792, 6.341, 10.566], [5.49, 1.248, 1.232], [9.762, 5.184, 6.966], [5.351, 10.073, 9.988], [10.638, 9.849, 2.915], [2.486, 9.647, 6.262], [8.106, 3.397, 4.481], [9.198, 0.615, 4.839], [7.486, 9.676, 5.765], [1.373, 0.897, 1.527], [5.618, 7.515, 9.781], [8.886, 7.993, 3.75], [6.173, 3.644, 2.19], [9.429, 7.856, 6.491], [4.204, 2.54, 10.375], [9.585, 0.25, 0.245], [8.635, 5.72, 9.955], [4.503, 5.846, 3.662], [3.417, 10.207, 1.096], [5.708, 8.842, 1.75], [6.61, 7.145, 6.687], [1.951, 1.35, 7.967], [2.169, 0.286, 3.859], [1.172, 8.777, 0.79], [10.264, 8.725, 9.19], [1.908, 2.109, 10.375], [9.043, 2.564, 6.796], [2.836, 4.761, 9.659], [3.732, 4.586, 1.416], [2.956, 8.698, 3.297], [4.417, 8.147, 5.154], [6.047, 4.625, 10.082], [10.26, 2.167, 9.257], [8.982, 4.776, 2.286], [9.752, 1.958, 2.333], [8.319, 5.872, 4.905], [10.668, 4.56, 4.078], [6.624, 1.855, 9.314]], "Ta": [[4.443, 4.024, 3.072], [8.429, 0.54, 6.557], [8.28, 4.244, 6.119], [0.032, 1.885, 0.393], [6.154, 2.855, 0.102], [9.939, 5.502, 0.558], [7.721, 7.994, 2.075], [5.16, 2.656, 6.502], [0.288, 2.211, 7.442], [7.856, 7.897, 5.429], [2.567, 5.451, 7.878], [8.064, 3.05, 2.588]], "Ti": [[2.391, 2.006, 4.524], [3.453, 9.89, 4.675], [6.082, 0.061, 2.463], [1.672, 9.782, 2.197], [2.678, 5.937, 0.746], [1.54, 5.358, 4.13], [1.288, 8.214, 9.751], [4.691, 7.625, 3.214], [5.959, 0.242, 8.605], [3.07, 10.512, 7.692], [4.986, 7.906, 6.843], [4.449, 8.529, 0.13], [0.122, 6.626, 6.547], [6.809, 6.253, 10.309], [9.277, 0.282, 3.079], [2.977, 2.765, 8.961], [9.646, 6.154, 3.581], [8.907, 9.653, 9.815], [3.278, 1.365, 1.016]]}}, "run_times": ["melt and quench on the learned potential PET-MAD-S 1.6, 6 runs (96 to 99 atoms): 8,002 to 9,063 s each on 4 vCPUs (AMD EPYC).", "r²SCAN+rVV10 relaxation in VASP, 6 runs (96 to 99 atoms): 387 to 942 s each on 16 vCPUs (AMD EPYC, Intel Xeon).", "r²SCAN response to a field in VASP, 4 runs (96 to 99 atoms): 867 to 3,500 s each on 16 vCPUs (AMD EPYC, Intel Xeon).", "r²SCAN+rVV10 force constants in VASP, 4 runs (96 to 99 atoms): 612 to 1,098 s each on 16 vCPUs (AMD EPYC).", "r²SCAN+rVV10 elastic constants in VASP, 6 runs (96 to 99 atoms): 899 to 1,502 s each on 16 vCPUs (AMD EPYC, Intel Xeon).", "HSE06 levels in VASP, 4 runs (96 to 99 atoms): 180 to 254 s each on 16 vCPUs (AMD EPYC, Intel Xeon).", "r²SCAN optical spectrum in VASP, 4 runs (96 to 99 atoms): 537 to 1,248 s each on 16 vCPUs (AMD EPYC, Intel Xeon)."]}